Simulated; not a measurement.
{"formula": "Na8GeO6", "space_group": "P6_3cm", "property": "refractive index and optical absorption", "method": {"name": "r²SCAN by independent particles, moved to HSE06's gap, without excitons, local fields, phonons or spin–orbit coupling", "program": "dft", "known_error": "In our tests on 54 crystals with direct gaps over 1.2 eV, it missed the refractive index measured below the gap by 3% on average, while Abbe numbers were about a quarter too high, and absorption near the edge was often only half the measured."}, "notes": ["The onsets share the error of HSE06's gap. In our tests on 31 oxides and halides of Zn, Cd, Ga, In, Ge, Sn or Sb, HSE06's gap was nearly always narrower than the measured one, by 0.55 eV on average.", "The remaining notes are on the crystal's structure and ground state.", "The gap in r²SCAN is typically 20 to 30% too narrow, by our tests."], "structure": {"cell": {"a": 6.259, "c": 12.521}, "sites": [["Na", "4b", "1/3", "2/3", 0], ["Na", "6c", 0.2946, 0, 0.1425], ["Na", "6c", 0.3942, 0, 0.7884], ["Ge", "2a", 0, 0, 0.4151], ["O", "2a", 0, 0, 0.2709], ["O", "4b", "1/3", "2/3", 0.1902], ["O", "6c", 0.2686, 0, 0.9595]], "relaxed_in": "r²SCAN", "starting_structure": "a calculated one from the Open Quantum Materials Database"}, "values": {"refractive_index_at_long_wavelengths": 1.6, "electronic_permittivity": 2.56, "refractive_index_at_589_nm": 1.64, "refractive_index_at_589_nm_by_polarisation": {"across c": 1.63, "along c": 1.65}, "birefringence_at_long_wavelengths": 0.015, "birefringence_at_589_nm": 0.016, "abbe_number": 20, "onset_of_direct_absorption_at_1_per_μm_eV": 3.3, "onset_above_band_gap_eV": 0.16, "onset_of_direct_absorption_at_10_per_μm_eV": 5.16, "direct_absorption_at_589_nm_per_μm": 0, "efficiency_of_an_ideal_solar_cell_0.5_μm_thick_by_direct_absorption_percent": 2.1}, "ground_state": {"method": "r²SCAN", "program": "dft", "energy_above_hull_meV_per_atom": 26, "magnetic_order": "none"}, "notes_on_the_results": {"notes": ["Every transition is moved up by 0.98 eV, which makes the least direct gap 3.27 eV, as in HSE06. The band gap in HSE06 is 3.14 eV, and without phonons nothing is absorbed between the two.", "The transition across r²SCAN's least direct gap, at Γ, is allowed: its Kane energy 2|p|²/m is 1.11 eV, as a mean over polarisations (1.7 across c and 0.00 along c). That is summed over the 4 transitions within about 0.03 eV of the lowest.", "Some polarisation reaches 1 per μm at 3.28 eV, and at 3.74 eV all of them do, a spread of 0.46 eV. By axis, it is first reached at 3.28 eV across c and 3.74 eV along c.", "Up to 10 eV, the mean ε₂, smoothed by 0.1 eV, has peaks of 2.1 at 7.3 eV and 1.6 at 9.7 eV.", "Sunlight (AM1.5G) offers 1.2 mA/cm² above the band gap of 3.14 eV, of which a film 500 nm thick on a mirror, with no reflection at its front, absorbs 0.8 by direct transitions. With only the radiative loss of a perfect absorber with that gap, a film's efficiency would be 2.1%."]}, "run_times": {"this_property": ["HSE06 single point with band energies (30 atoms, 32 k-points, bands at 2 k-points): 1.7 min on 16 vCPUs (Intel Xeon).", "r²SCAN single point with independent-particle optics (30 atoms, 75 k-points, 213 bands, k·p interpolation between the k-points): 2.7 min on 4 vCPUs (Intel Xeon).", "r²SCAN single point with independent-particle optics (30 atoms, 75 k-points, 1 k-point for the optics, 43 empty bands): 67 s on 4 vCPUs (Intel Xeon).", "Together these used 43 vCPU-minutes."]}}